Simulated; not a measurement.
{"formula": "Cs2NaNiCl6", "space_group": "P-3m1", "property": "orbital make-up of the electronic states", "method": {"name": "r²SCAN+U+rVV10 (U = 2.4 eV on Ni), with Löwdin's projections of the states", "program": "our DFT code", "known_error": "In our tests on eleven compounds of Cr to Ni, VASP's U, which acts on other orbitals than our DFT code's, gave the d states 1 to 9 points more of the valence edge, in one made the lowest empty state another band's, and moved the d states' centre up by up to 0.4 eV and the anion's p down by up to 0.6 in the five where those were compared, while another choice of orbitals often changes a share by 10 to 60% of itself."}, "notes": ["Our DFT code projects the states on free atoms' orbitals, made orthogonal by Löwdin's method, and our own script averages over energy, so counts and shares are approximate.", "A shell's centre is the mean energy of the middle 80% of its filled states, over all its element's atoms, and its marks are the means around their 10% and 90% points. Its count includes its share of the bonds, so a formally empty shell has one too.", "Energies are from the Fermi level, and states are counted down to −12 eV, or −17 for Cs 5p and Cl 3p. A shell may have gaps between its marks, so its centre is a mean and needn't be a level. Weight in a distant band can pull a mark far out, and the centre too.", "The U lowers the filled states of the shell that it acts on and raises the empty ones, so these figures depend on its size.", "Densities of states are of both spins, and are converged to about 5%, except beside narrow peaks and in dips. Those at the Fermi level are averaged over about 0.1 eV, so beside a steep edge they take in its tail.", "The empty d shell of Cs isn't projected on, though those of Ca, Sr and Ba are. So the other atoms' figures take in part of that weight, and can read up to about a fifth higher than they would beside one of those three.", "The rest of the states lies in shells that aren't named, such as most elements' outer s, or in no orbital, as between the atoms. Most metals' empty p shells aren't projected on, so their neighbours' counts and shares take in part of that weight.", "These states are calculated without spin–orbit coupling, which would split Cs 5p.", "The remaining notes are on the crystal's structure and ground state.", "r²SCAN+U+rVV10 can choose the wrong magnetic order, or give one to a crystal that really has none."], "caution": "The crystal's structure or ground state is in some doubt; see the notes after the results.", "values": {"filled_shells": {"Cs 5p": {"electrons_per_atom": 6.0, "centre_eV": -6.16, "lower_mark_eV": -6.3, "upper_mark_eV": -5.7}, "Ni 3d": {"electrons_per_atom": 8.2, "centre_eV": -3.37, "lower_mark_eV": -4.8, "upper_mark_eV": -1.4}, "Cl 3p": {"electrons_per_atom": 5.6, "centre_eV": -1.55, "lower_mark_eV": -3.4, "upper_mark_eV": -0.6}}, "states_at_the_fermi_level_per_eV_per_atom": 0.3, "mean_states_per_eV_per_atom_in_ranges_from_the_fermi_level": {"−1.5 to 0 eV": 1.39, "−0.3 to 0 eV": 0.29, "0 to 0.3 eV": 0.33, "0 to 1.5 eV": 0.066}, "shares_at_the_fermi_level_percent": {"Cl 3p": 84, "Ni 3d": 15, "the rest": 1}, "states_at_the_fermi_level_per_eV_per_atom_of_its_element": {"Ni 3d": 0.45, "Cl 3p": 0.41}}, "structure": {"cell": {"a": 7.039, "c": 6.343}, "sites": [["Cs", "2d", "1/3", "2/3", 0.2515], ["Na", "1a", 0, 0, 0], ["Ni", "1b", 0, 0, 0.5], ["Cl", "6i", 0.1597, 0.8403, 0.7115]], "relaxed_in": "r²SCAN+U+rVV10 (U = 2.4 eV on Ni)", "starting_structure": "a calculated one, made by putting other elements into a structure from the Materials Project or the Crystallography Open Database and relaxing it with the learned potential PET-OMat"}, "ground_state": {"method": "r²SCAN+U+rVV10", "program": "our DFT code", "energy_above_hull_meV_per_atom": 68, "magnetic_order": "ferromagnetic", "kind_of_order_is_decided_in_this_method": false}, "notes_on_the_results": {"notes": ["Within 1.5 eV of the Fermi level the density of states, per eV and atom and averaged over about 0.1 eV, is highest (2.29) at −0.70 eV. It stays above half of that from −1.68 to −0.48 eV, which reaches beyond those 1.5 eV. Within 1.5 eV of the Fermi level it is lowest (0.000) at +1.35 eV.", "The remaining notes are on the crystal's structure and ground state.", "The magnetic order is undecided, since the lowest states are too close to rank with confidence.", "The electrons with a U may settle in several states, and this is the lowest that a search found in this cell.", "The crystal comes out as a metal with its U, which suits insulators: a U favours moments, and an order of charges or orbitals that would open a gap can be missed."]}, "run_times": {"this_property": ["Our DFT code, r²SCAN+U+rVV10 single point with density of states (10 atoms, 6×6×6 k-mesh, 11×11×11 k-mesh for the density of states, spin-polarised): 80 s on 16 vCPUs (Intel Xeon)."]}}